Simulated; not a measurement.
{"formula": "BaCr(PO4)2", "space_group": "C2/m", "property": "magnetic ground state among collinear orders", "method": {"name": "r²SCAN+U (U = 1 eV on Cr)", "program": "dft", "known_error": "On oxides and halides with a U in our tests, it told rightly whether a magnet has a net moment or is an antiferromagnet in 158 of 184, missed measured ordered moments by 0.3 μB on average, and gave an order to 10 of 11 that really have none. Its competing phases and elements may have used any of our builds. Put on one zero, their energies agreed within 0.13 meV per atom in nine of ten, but about one magnetic run in fifty ended in another state."}, "notes": ["The moments are spins alone, and a site's is that within a sphere whose radius is about 0.4 of its atom's shortest bond.", "A label such as O1 counts that element's sites, in the structure's order."], "caution": "Some of these results are doubtful; see the notes after them.", "structure": {"cell": {"a": 7.968, "b": 5.172, "c": 7.744, "beta": 95.67}, "sites": [["Ba", "2a", 0, 0, 0], ["Cr", "2c", 0, 0, 0.5], ["P", "4i", 0.373, 0, 0.7012], ["O", "4i", 0.2302, 0, 0.5504], ["O", "4i", 0.3167, 0, 0.8822], ["O", "8j", 0.0194, 0.2556, 0.3201]], "relaxed_in": "r²SCAN+U (U = 1 eV on Cr)", "starting_structure": "a calculated one, made by putting other elements into a structure from the Materials Project or the Crystallography Open Database and relaxing it with the learned potential PET-OMat"}, "values": {"magnetic_order": "ferromagnetic", "kind_of_order_is_decided_in_this_method": false, "net_moment_μB_per_formula_unit": 2.0, "magnetisation_T": 0.15, "site_moments_μB": {"Cr": 1.78, "O1": -0.07}, "list_of_orders": [{"order": "spins opposed in none of the Cr–Cr pairs at 4.75 Å, none at 5.17 Å and all at 7.74 Å", "energy_meV_per_magnetic_atom": -0.1}, {"order": "parallel spins", "energy_meV_per_magnetic_atom": 0}, {"order": "spins opposed in half of the Cr–Cr pairs at 4.75 Å, all at 5.17 Å and all at 7.74 Å", "energy_meV_per_magnetic_atom": 2.2}, {"order": "spins opposed in half of the Cr–Cr pairs at 4.75 Å, all at 5.17 Å and none at 7.74 Å", "energy_meV_per_magnetic_atom": 2.3}, {"order": "spins opposed in all of the Cr–Cr pairs at 4.75 Å, none at 5.17 Å and all at 7.74 Å", "energy_meV_per_magnetic_atom": 14.4}]}, "ground_state": {"method": "r²SCAN+U", "program": "dft", "energy_above_hull_meV_per_atom": 7}, "notes_on_the_results": {"notes": ["By their coarse meshes of k-points, the list's energies can be several meV off.", "In r²SCAN the crystal comes out antiferromagnetic instead.", "The magnetic order is undecided, since the lowest states are too close to rank with confidence. The values are for one of them.", "This is the lowest state found from 12 collinear starts. The list's distances and energies, per Cr, are from rougher runs with fewer k-points, on the structure relaxed from parallel spins. The differences below zero are too small for those runs to tell, and the lowest had no final run. The list leaves out further states, from +7.7 up.", "The electrons with a U may settle in several states, and this is the lowest that a search found in this cell.", "In our tests on oxides of tetravalent or pentavalent Cr, so narrow a gap in r²SCAN with a U was typically a quarter of HSE06's. So it may be several times too narrow, though the only one that we could set against measurement was too wide."]}}